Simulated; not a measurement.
{"formula": "La6MoO12", "space_group": "R-3", "property": "surface energy and band edges", "of": {"face": "(0 0 0 1)", "termination": "3 O, with 3 O at 0.35 Å and 3 La at 0.87 Å beneath it as cut"}, "method": {"name": "r²SCAN on a slab, with HSE06 for the band edges that are marked so", "program": "dft", "known_error": "In our tests on ten faces, ionisation energies were on average 0.4 eV off in HSE06 and 0.8 in r²SCAN, and up to 1.1 and 1.7 too low (MgO), and seven faces' affinities 0.3 and 0.4 eV off on average, and up to 0.9 and 1.2; the surface energy is untested."}, "notes": ["The band edges are the crystal's own, and leave out the face's states in the gap.", "The cut breaks 13.1 La–O (2.44 to 2.57 Å) bonds per nm², for the two new faces together.", "The slab is bare and stoichiometric. A learned potential (PET-OMat) chose its cut and starting positions, from which r²SCAN relaxed it, with its middle held. A reconstruction may have been missed.", "The remaining notes are on the crystal's structure and ground state.", "The gap in r²SCAN is typically 20 to 30% too narrow, by our tests."], "values": {"surface_energy_J_per_m2": 0.68, "ionisation_energy_eV": 5.7, "electron_affinity_eV": 2.92, "ionisation_energy_hse06_eV": 6.36, "electron_affinity_hse06_eV": 2.64, "gap_at_face_eV": 2.56, "filled_surface_states_above_valence_top_eV": 0.22, "tensile_surface_stress_averaged_over_directions_N_per_m": 1.1, "outer_atoms_move_out_from_slab_middle_A": {"O": -0.14}}, "structure": {"cell": {"a": 10.294, "c": 9.939}, "sites": [["La", "18f", 0.0482, 0.2566, 0.6486], ["Mo", "3a", 0, 0, 0], ["O", "18f", 0.0375, 0.2277, 0.4046], ["O", "18f", 0.0403, 0.1754, 0.8939]], "relaxed_in": "r²SCAN", "starting_structure": "a calculated one from the Alexandria database", "slab": {"atoms": 114, "thickness_A": 19.9, "surface_cell": {"a": 10.29, "b": 10.29, "gamma": 60.0}}}, "ground_state": {"method": "r²SCAN", "program": "dft", "energy_above_hull_meV_per_atom": 8, "magnetic_order": "none"}, "run_times": {"this_property": ["The learned potential PET-OMat, first guess at the structure, which DFT may not use (19 atoms): 11 s on 4 vCPUs (AMD EPYC).", "The learned potential PET-OMat, screening and relaxations of candidate slabs, 3 runs (at most 128 atoms): from 50 s (1 face) to 5.6 min (15 faces) on 16 vCPUs, summing to 8.1 min.", "r²SCAN relaxation in a fixed cell (76 atoms, 6 k-points, cell with vacuum, 11 steps): 6 s on one H100 GPU.", "r²SCAN relaxation in a fixed cell, 5 runs (cell with vacuum): from 40 s (76 atoms, 4 k-points, 8 steps) to 7.1 min (171 atoms, 3 k-points, 11 steps) on 16 vCPUs, summing to 12 min.", "r²SCAN single point, 9 runs (cell with vacuum): from 19 s (76 atoms, 2 k-points) to 80 s (171 atoms, 3 k-points) on 16 vCPUs (AMD EPYC), summing to 5.8 min.", "r²SCAN single point, 3 runs (19 atoms): from 13 s (32 k-points) to 36 s (39 k-points) on 4 vCPUs (Intel Xeon), summing to 76 s.", "r²SCAN single point with band energies, 3 runs (cell with vacuum): from 51 s (114 atoms, 4 k-points, bands at 6 k-points) to 4.2 min (114 atoms, 6 k-points, bands at 17 k-points) on 16 vCPUs, summing to 7.8 min.", "r²SCAN single point with band energies, 2 runs (19 atoms, bands at 1 k-point): 11 s (3×3×3 k-mesh) and 15 s (54 k-points) on 4 vCPUs (AMD EPYC).", "HSE06 single point with band energies (19 atoms, 54 k-points, bands at 2 k-points): 90 s on 16 vCPUs (AMD EPYC).", "HSE06 single point, 2 runs (2 k-points, cell with vacuum): 19 min (76 atoms) and 47 min (114 atoms) on 32 vCPUs (AMD EPYC).", "HSE06 single point (76 atoms, 4 k-points, cell with vacuum): 53 min on 16 vCPUs (AMD EPYC).", "Together these used 59 vCPU-hours and 6 s of an H100.", "These runs were for 3 cuts of its faces together."]}}